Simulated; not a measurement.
{"step": "cyclo[CCHCHCHCH]* → cyclo[CCCHCHCH]* + H*", "face": "Al₃Ta(110)", "about": "Part of a network of reactions for the thermal atomic layer deposition of Al3Ta on itself. The slab was cut from the crystal at rev-vdW-DF2's lattice (a = 3.846, c = 8.550 Å), and is 8.1 Å thick, with its lowest 57% of atoms held and Al outermost. In rev-vdW-DF2 it had the lowest surface energy of 23 endings of 9 low-index faces that aren't polar, each in its smallest cell, at chemical potentials midway between those of the film's equilibria with its two neighbouring solids. In rev-vdW-DF2's tests of this slab with Cl, CO and an adatom, a finer k-mesh than the energies' moved an energy of adsorption by up to 0.01 eV (0.7%), a wider cell (where the site was the same) by 0.01 eV (0.6%), and more held layers by 0.04 eV (2.3%), where the percentages are of those energies' mean size.", "method": "Plane-wave PAW DFT in our DFT code. rev-vdW-DF2 made the structures and vibrations, from starts that learned potentials proposed, and r²SCAN+rVV10, optB88-vdW and RPBE are single points on those structures. optB88-vdW is close kin to rev-vdW-DF2, so their agreement shows little, and RPBE has no dispersion, so it binds large fragments too weakly. A star marks what is adsorbed. Each fragment is alone in its cell on a clean face, where a film that grows is crowded and rough. Energies are electronic, with no zero-point energy unless they say so. The slab is Al66Ta18, with its lowest 48 atoms held, in a cell of 1.40 nm² by 25 Å, with a dipole correction. Its k-mesh is 2×2 shifted for structures and 3×3 for energies, which are extrapolated from a Gaussian smearing of 0.2 eV. Each energy had a search for lower electronic states. rev-vdW-DF2's also tested for a magnet, and the other methods have spin only where it found one. Wavenumbers are with the slab held still, so by the reduced mass the stretch of a bond to one of its atoms is too low, by up to about half where that atom is much the lighter. Reactants and products are each at their lowest found, and apart, from runs that aren't among those timed here. Atoms count as bonded within 1.22 times the sum of their covalent radii plus 0.1 Å, and hollows of different stacking aren't told apart.", "search": "The learned potential PET-MAD began 18 scans and 40 guesses with the bonds half made, and refined the lowest, which it also tried at 24 other places. Another learned potential climbed from 32 copies of the lowest tops. DFT tried 2 of the lowest paths, and a lower one may exist. Moves between sites and conformers are taken to be faster than the step. One calculator jumped between all these structures, which is the likely cause of any warning on its trajectory's energy.", "known_errors": ["Against 15 barriers of small molecules on Ru, Rh, Ir and NiAl, derived from measurements (three are those of functionals that match molecular beams, one of them RPBE), the mean absolute error was 0.41 eV (46% of the mean size) in rev-vdW-DF2, 0.50 (55%) in r²SCAN+rVV10, 0.35 (39%) in optB88-vdW and 0.16 (18%) in RPBE. On average rev-vdW-DF2 put the 7 from the gas 0.56 eV (77%) too low, the 5 splittings on the surface 0.29 eV (31%) too low and the 3 recombinations 0.28 eV (22%) too high. In rev-vdW-DF2, 29 differences between them of over 0.2 eV (0.87 on average) were 58% off, and 86% had the right sign. So rev-vdW-DF2 missed our pass mark (0.2 eV and 25%, with differences under 50% off and 85% right in sign). RPBE met it. Trends between faces are barely tested. No measured case had a halogen, a precursor or a large ligand, or was on Mo or a silicide.", "A random 162 steps were searched again on PET-MAD alone, about three times as hard and from another seed. In rev-vdW-DF2 its top was over 0.1 eV lower (about 14% of a typical barrier) in 24, and that much higher in 11. Only 10 of the lower ones were converged saddles that lead to the products, and those were at most 0.5 eV lower.", "As a test of the program alone, VASP made r²SCAN+rVV10 single points on the same structures for 1099 steps of smaller fragments without spin. Its barriers differed from our DFT code's by a mean 0.004 eV (0.6% of their mean size), and by at most 0.03."], "outcome": "The top is a saddle that was converged on DFT's forces, with a negative curvature along its mode. DFT relaxations from its two sides gave the structures before and after it. Those could stop at 0.05 eV/Å, so either may be a shelf and no true minimum.", "top_above_the_reactants_eV": {"rev-vdW-DF2": 1.2, "r²SCAN+rVV10": 1.24, "optB88-vdW": 1.27, "RPBE": 1.43, "range": "0.23 eV, 18% of their mean size (0.07 eV without RPBE)"}, "reaction_energy_eV": {"rev-vdW-DF2": 0.54, "r²SCAN+rVV10": 0.51, "optB88-vdW": 0.6, "RPBE": 0.86, "range": "0.35 eV, 56% of their mean size (0.09 eV without RPBE)", "signs": "agree"}, "rates": {"about": "By transition-state theory, at kT/h over the highest in free energy of the top and the two sides, with no tunnelling, diffusion or count of equivalent paths. Where two fragments meet, a constant is per site, and is to be multiplied by both coverages. The adsorbate's atoms vibrate harmonically on a rigid slab, with imaginary modes and those under 50 cm⁻¹ raised to that, which understates the entropy of what is loosely bound.", "°C": [200, 300, 400], "forward": {"rev-vdW-DF2_zero_point_change_to_the_top_eV": -0.19, "rev-vdW-DF2_prefactor_over_the_top_at_300_°C_per_s": "6.1e+12", "log10_rate_constant_per_s": {"rev-vdW-DF2": [2.0, 3.9, 5.3], "r²SCAN+rVV10": [1.6, 3.6, 5.0], "optB88-vdW": [1.2, 3.3, 4.8], "RPBE": [-0.5, 1.9, 3.6], "range": [2.5, 2.0, 1.7], "range_without_RPBE": [0.8, 0.6, 0.5]}}, "backward": {"rev-vdW-DF2_zero_point_change_to_the_top_eV": -0.01, "rev-vdW-DF2_prefactor_over_the_top_at_300_°C_per_s": "3.1e+13", "log10_rate_constant_per_s": {"rev-vdW-DF2": [6.4, 7.7, 8.6], "r²SCAN+rVV10": [5.8, 7.2, 8.2], "optB88-vdW": [6.3, 7.6, 8.5], "RPBE": [7.4, 8.5, 9.3], "range": [1.6, 1.3, 1.1], "range_without_RPBE": [0.6, 0.5, 0.4]}}}, "in_rev-vdW-DF2": {"apart": {"cyclo[CCHCHCHCH]*": "C to 2 Al; C to 1 Al", "cyclo[CCCHCHCH]*": "C to 2 Al and 1 Ta (×2); C to 1 Al (×2)", "H*": "H to 2 Al"}, "along_the_path": {"before": {"eV_against_the_top_on_the_structures_mesh": -1.17, "parting_C2–H3_Å": 1.09, "bonded": "C to 2 Al; C to 1 Al"}, "top": {"eV_against_the_top_on_the_structures_mesh": 0.0, "parting_C2–H3_Å": 1.69, "bonded": "C to 2 Al; C to 1 Al and 1 Ta; H to 1 Al and 1 Ta"}, "after": {"eV_against_the_top_on_the_structures_mesh": -0.28, "parting_C2–H3_Å": 2.48, "bonded": "C to 2 Al; C to 1 Al and 1 Ta; H to 2 Al and 1 Ta"}}, "at_the_top": {"bonds_to_the_slab_Å": {"C1–Al(s)": [1.95, 2.13], "C2–Al(s)": [2.05], "C2–Ta(s)": [2.4], "H3–Ta(s)": [1.88], "H3–Al(s)": [1.94]}, "own_bonds_Å": {"C1–C2": 1.49, "C2–C4": 1.43, "C4–H5": 1.09, "C4–C6": 1.41, "C6–H7": 1.09, "C1–C8": 1.43, "C6–C8": 1.4, "C8–H9": 1.09}, "bader_charge_e": -2.43, "bader_charges_e": {"C1": -1.04, "C2": -0.74, "H3": -0.48, "C4": -0.09, "H5": -0.01, "C6": -0.05, "H7": 0.02, "C8": -0.06, "H9": 0.02}, "work_function_eV": {"clean": 4.01, "with_it": 4.17}, "d_band_centre_of_the_bonded_atoms_when_clean_eV": 0.47, "largest_move_of_a_slab_atom_Å": 0.32, "wavenumbers_cm-1": "705i 69 118 143 250 276 333 371 578 637 704 761 815 834 868 989 1041 1080 1112 1202 1272 1384 1402 1453 3045 3100 3119", "structure_Å": "C1 0.00 0.00 1.52; C2 0.67 1.25 1.09; H3 -0.27 2.56 0.59; C4 1.41 1.71 2.22; H5 2.06 2.59 2.25; C6 1.20 0.82 3.30; H7 1.65 0.92 4.28; C8 0.36 -0.22 2.88; H9 0.04 -1.06 3.49; Al(s) 1.57 -0.32 0.12; Al(s) -1.36 -0.36 0.17; Ta(s) 0.20 2.01 -1.15; Al(s) -1.18 4.16 -0.02"}}, "run_times": ["a search for a fragment's poses with the learned potential PET-MAD (93 atoms): 539 s on 16 vCPUs (AMD EPYC).", "a search for a step's saddles with the learned potential PET-MAD (93 atoms): 502 s on 16 vCPUs (AMD EPYC).", "rev-vdW-DF2 search for a saddle and its ends in our DFT code, with the learned potential PET-MAD choosing the steps (93 atoms): 646 s on 16 vCPUs (AMD EPYC).", "rev-vdW-DF2 relaxation of a slab in our DFT code (84 atoms): 35 s on 16 vCPUs (AMD EPYC).", "rev-vdW-DF2 single point on a slab in our DFT code, with a search for lower electronic states, 3 runs (84 to 93 atoms): 18 to 257 s each on 16 vCPUs (AMD EPYC).", "r²SCAN+rVV10 single point on a slab in our DFT code, with a search for lower electronic states, 2 runs (84 to 93 atoms): 126 to 610 s each on 16 vCPUs (AMD EPYC, Intel Xeon).", "optB88-vdW single point on a slab in our DFT code, with a search for lower electronic states, 2 runs (84 to 93 atoms): 29 to 48 s each on 16 vCPUs (AMD EPYC).", "RPBE single point on a slab in our DFT code, with a search for lower electronic states, 2 runs (84 to 93 atoms): 28 to 57 s each on 16 vCPUs (AMD EPYC, Intel Xeon).", "searches for saddles and their ends with a learned potential, and not DFT (93 atoms): 14 s on one shared H100.", "rev-vdW-DF2 force constants of an adsorbate by finite differences in our DFT code, 2 runs (93 atoms): 472 to 551 s each on 16 vCPUs (AMD EPYC)."]}